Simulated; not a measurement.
{"material": "amorphous In₉₂Zn₈ oxide", "family": "amorphous oxide semiconductors", "design": {"base": "In", "second": "Zn", "second_percent": 8, "third": null, "third_percent": 0, "fourth": null, "fourth_percent": 0}, "nominal_atomic_percent": {"In": 37.4, "O": 59.35, "Zn": 3.25}, "method": "One cell of this glass, which learned potentials quenched from the melt and DFT then relaxed. One cell's values scatter about the glass's. Springs kept the hot anions from pairing. So fast a quench leaves more disorder than a real glass has, and the composition may really crystallise or unmix. VASP then calculated the cells in r²SCAN+rVV10 at one k-point, without spin. A cell counts as relaxed if no force is over 0.15 eV/Å. A learned potential proposes how the ions follow a strain or a field, and directions in which it slides are pinned. That can leave one cell's modulus a fifth too high. The moduli are Voigt's averages, an upper bound. Neighbours are counted within 1.32 times the cation's usual distance to its three nearest anions, and their means are over the cations. The mean bond length averages each kind of bond's median. The formation energy is from the elements' crystals and molecules, whose runs had their own cutoff and k-meshes, with no correction. The electrons' responses are plain r²SCAN's. ε∞ is from our DFT code, by perturbation theory on a 3×3×3 mesh, with the cells as VASP had relaxed them. The ions' part of κ is VASP's, with Born charges from a finite field at one k-point. The spectrum is VASP's, of independent electrons on a 3×3×3 mesh, with the empty bands raised by HSE06's shift. Tauc's line is fitted where α is 30,000 to 200,000 per cm, and no gap is given where it ends well below the cells' lowest transitions. The index is at 633 nm, from our DFT code's ε∞, with that spectrum's dispersion.", "check_against_measurements": {"summary": "Against measurements on dense films and bulk glasses of oxides and oxynitrides, this method's mean error, and its root-mean-square error in a change, were: density 1% low and 5% (45 cases); Young's modulus 18% low and 21% (29 cases); index 1% high and 3% (34 cases); dielectric constant κ 3% low and 37% (76 cases); Tauc gap 13% low and 23% (31 cases, and 1 with no value). Over amorphous materials of all sorts, they were 1% high and 2% for 50 bond lengths, and 1% high and 13% for 53 coordination numbers. No formation energy or thermal conductivity was compared. Those cases had ε∞ from VASP's finite field at one k-point, so the index and κ with our DFT code's ε∞ haven't been compared with measurements.", "properties": {"density": {"bar": "met", "least_change_taken_as_resolved": "12%"}, "Young's modulus": {"bar": "missed, with an error in a change of 21% (23% among films), against a bar of 11% and 64% for predicting no change", "least_change_taken_as_resolved": "26%"}, "refractive index": {"bar": "missed, with an error in a change of 4.1% among films, against a bar of 3.5% and 19% for predicting no change", "least_change_taken_as_resolved": "7%"}, "dielectric constant κ": {"bar": "missed, with an error in a change of 37% (45% among films), against a bar of 15% and 90% for predicting no change", "least_change_taken_as_resolved": "57%"}, "mean bond length": {"bar": "missed, with an error in a change of 2.7% among films, against a bar of 2% and 22% for predicting no change", "least_change_taken_as_resolved": "4%"}, "mean coordination number": {"bar": "missed, with an error in a change of 13% (15% among films), against a bar of 10% and 69% for predicting no change", "least_change_taken_as_resolved": "17%"}}}, "atoms_in_the_cell": {"In": 38, "O": 61, "Zn": 4}, "density_g_per_cm3": 6.753, "youngs_modulus_gpa": 114.221, "mean_coordination": 5.524, "mean_bond_length_angstrom": 2.147, "formation_energy_ev_per_atom": -1.757, "static_dielectric_constant": 14.236, "refractive_index": 2.225, "bulk_modulus_gpa": 110.888, "shear_modulus_gpa": 42.994, "electronic_dielectric_constant": 4.576, "hse06_gap_between_levels_at_gamma_ev": 1.779, "failures": [], "structure_from_the_learned_potential": {"cubic_cell_side_angstrom": 11.143, "positions_angstrom": {"In": [[3.743, 1.682, 0.84], [10.726, 5.466, 2.866], [3.393, 2.629, 8.981], [0.194, 10.165, 1.411], [5.542, 0.166, 6.069], [7.513, 5.271, 7.679], [6.113, 4.271, 10.392], [6.568, 1.49, 8.897], [2.269, 0.385, 4.021], [6.547, 2.298, 2.628], [2.407, 7.946, 2.468], [0.279, 0.233, 9.321], [2.856, 5.774, 8.239], [7.577, 5.809, 4.519], [10.876, 6.133, 9.506], [0.103, 8.612, 7.671], [1.271, 2.634, 6.251], [3.406, 10.412, 8.999], [5.313, 8.989, 3.581], [8.323, 8.033, 1.915], [10.852, 5.648, 6.036], [2.792, 4.867, 0.322], [2.5, 3.586, 3.413], [5.158, 5.273, 2.524], [5.636, 7.854, 8.095], [5.264, 7.439, 0.218], [8.216, 10.637, 3.722], [3.117, 8.946, 5.991], [8.553, 9.403, 9.659], [0.324, 2.962, 0.655], [10.904, 8.748, 4.376], [9.708, 0.611, 6.487], [5.883, 10.399, 0.662], [10.231, 2.014, 3.445], [8.866, 1.1, 0.436], [4.622, 3.2, 5.872], [8.14, 8.532, 6.07], [9.693, 3.288, 8.898]], "O": [[7.347, 9.057, 8.0], [4.112, 11.07, 10.764], [7.566, 3.419, 8.906], [2.949, 2.153, 5.075], [10.04, 10.419, 10.864], [3.528, 7.883, 4.254], [9.487, 4.998, 4.619], [5.129, 2.38, 10.19], [6.916, 6.842, 6.393], [0.4, 1.15, 4.888], [7.361, 0.145, 10.353], [4.535, 9.776, 7.373], [10.067, 10.43, 8.064], [1.157, 9.371, 6.031], [3.959, 7.036, 6.939], [9.234, 6.225, 1.533], [6.369, 6.121, 9.147], [7.526, 0.97, 7.113], [4.517, 8.928, 1.61], [3.625, 6.447, 1.436], [1.335, 4.529, 1.872], [5.89, 1.848, 4.709], [2.229, 2.81, 10.83], [9.46, 10.067, 5.285], [10.327, 1.817, 10.222], [1.522, 9.462, 9.097], [7.486, 2.996, 0.591], [1.356, 8.572, 0.8], [9.994, 3.587, 2.142], [2.297, 1.696, 2.403], [1.782, 6.222, 10.107], [10.781, 2.17, 7.482], [0.95, 6.422, 7.594], [4.006, 4.725, 9.689], [6.599, 4.189, 6.115], [9.77, 9.477, 2.58], [7.152, 8.578, 0.018], [10.879, 1.095, 1.609], [4.122, 3.654, 1.711], [10.113, 7.641, 6.164], [3.986, 10.502, 4.745], [6.661, 9.836, 5.083], [8.834, 1.622, 4.888], [2.136, 0.951, 8.555], [2.84, 3.815, 7.305], [10.015, 7.91, 9.259], [4.077, 4.663, 4.401], [9.621, 5.099, 7.786], [7.001, 4.28, 3.09], [6.279, 5.71, 0.765], [5.323, 0.852, 1.903], [1.374, 9.829, 3.205], [4.871, 1.703, 7.489], [8.294, 1.111, 2.436], [8.459, 7.685, 4.033], [0.919, 4.221, 4.894], [10.545, 4.402, 10.46], [4.172, 8.169, 9.722], [5.846, 6.826, 3.76], [0.71, 7.054, 3.565], [6.969, 9.638, 2.398]], "Zn": [[2.227, 8.107, 10.365], [4.471, 6.39, 5.166], [7.458, 2.53, 5.766], [8.271, 4.556, 1.428]]}}, "structure_relaxed_by_dft": {"cubic_cell_side_angstrom": 11.126, "positions_angstrom": {"In": [[3.74, 1.676, 0.839], [10.711, 5.458, 2.865], [3.392, 2.625, 8.967], [0.188, 10.151, 1.406], [5.539, 0.164, 6.048], [7.496, 5.274, 7.683], [6.099, 4.255, 10.392], [6.557, 1.486, 8.879], [2.263, 0.375, 4.024], [6.537, 2.293, 2.633], [2.408, 7.932, 2.459], [0.277, 0.244, 9.306], [2.86, 5.777, 8.234], [7.57, 5.796, 4.521], [10.858, 6.127, 9.499], [0.103, 8.603, 7.659], [1.279, 2.611, 6.264], [3.4, 10.408, 8.965], [5.307, 8.96, 3.57], [8.306, 8.012, 1.903], [10.846, 5.637, 6.026], [2.778, 4.86, 0.32], [2.49, 3.573, 3.414], [5.153, 5.262, 2.523], [5.634, 7.857, 8.076], [5.26, 7.412, 0.193], [8.204, 10.614, 3.707], [3.114, 8.929, 5.979], [8.542, 9.399, 9.643], [0.318, 2.955, 0.652], [10.895, 8.74, 4.37], [9.684, 0.619, 6.481], [5.864, 10.371, 0.654], [10.23, 2.03, 3.454], [8.837, 1.099, 0.436], [4.611, 3.196, 5.87], [8.135, 8.524, 6.059], [9.669, 3.285, 8.888]], "O": [[7.34, 9.057, 7.985], [4.087, 11.047, 10.747], [7.545, 3.423, 8.892], [2.952, 2.134, 5.082], [10.018, 10.404, 10.851], [3.514, 7.858, 4.248], [9.477, 4.981, 4.617], [5.12, 2.364, 10.183], [6.908, 6.837, 6.39], [0.4, 1.139, 4.895], [7.338, 0.136, 10.332], [4.54, 9.768, 7.354], [10.048, 10.417, 8.053], [1.159, 9.382, 6.025], [3.959, 7.03, 6.932], [9.243, 6.22, 1.511], [6.341, 6.126, 9.151], [7.521, 0.977, 7.098], [4.5, 8.904, 1.598], [3.626, 6.432, 1.427], [1.334, 4.525, 1.873], [5.881, 1.847, 4.702], [2.217, 2.798, 10.805], [9.447, 10.06, 5.274], [10.295, 1.813, 10.207], [1.518, 9.461, 9.081], [7.475, 2.984, 0.585], [1.339, 8.55, 0.801], [9.973, 3.584, 2.135], [2.294, 1.686, 2.402], [1.778, 6.211, 10.096], [10.763, 2.168, 7.484], [0.958, 6.425, 7.579], [4.008, 4.719, 9.68], [6.565, 4.195, 6.119], [9.753, 9.453, 2.573], [7.138, 8.553, 0.001], [10.867, 1.094, 1.618], [4.127, 3.644, 1.695], [10.103, 7.628, 6.149], [3.987, 10.479, 4.727], [6.651, 9.81, 5.072], [8.827, 1.648, 4.884], [2.124, 0.965, 8.512], [2.842, 3.823, 7.293], [9.989, 7.899, 9.244], [4.067, 4.65, 4.387], [9.606, 5.096, 7.779], [6.997, 4.273, 3.092], [6.293, 5.698, 0.777], [5.323, 0.844, 1.893], [1.37, 9.806, 3.199], [4.856, 1.688, 7.482], [8.28, 1.11, 2.436], [8.446, 7.663, 4.017], [0.912, 4.187, 4.888], [10.542, 4.39, 10.443], [4.16, 8.167, 9.692], [5.84, 6.815, 3.752], [0.719, 7.034, 3.576], [6.955, 9.618, 2.382]], "Zn": [[2.226, 8.105, 10.351], [4.453, 6.37, 5.164], [7.449, 2.548, 5.759], [8.258, 4.557, 1.42]]}}, "run_times": ["melt and quench on the learned potential PET-MAD-S 1.6, 2 runs (101 atoms): 9,926 to 14,669 s each on 4 vCPUs (AMD EPYC).", "r²SCAN response to a field in our DFT code, 4 runs (101 to 103 atoms): 33 to 49 s each on one H100."]}